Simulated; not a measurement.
{"formula": "Sr6InCr(BO3)6", "space_group": "R-3", "property": "lattice thermal conductivity", "of": {"temperature_K": 300}, "method": {"name": "the phonons' Boltzmann equation with three-phonon, four-phonon and isotope scattering but none by spins, and wave-like tunnelling between branches, on forces from r²SCAN+U", "program": "The DFT code, phono3py 4.13 and FourPhonon 1.3, with our own scripts for the force constants", "known_error": "In our test of r²SCAN near 300 K on 44 crystals that are bonded in three dimensions, it lay typically 13% above single crystals' measured values and 50% above polycrystals', and one in ten was off by a factor of 2. None of those was a metal or a magnet, or held hydrogen."}, "notes": ["The crystal is taken as perfectly ordered, and any mixing of its elements on one kind of site, as in a solid solution, would usually lower the conductivity, and greatly if their masses differ widely.", "The conductivity is a mean over directions, for the perfect lattice as it is at 0 K, whether or not that survives to this temperature.", "The force constants were fitted to the forces in 48 randomly displaced supercells, with Born charges found by perturbation theory with PBEsol+U, on the crystal as relaxed in that, with a U of 2.8 eV on Cr.", "The forces are those of the ferromagnetic state that was calculated, at 0 K. Heat that the spins carry is left out, and so is their scattering of phonons. That scattering would lower the lattice's part, above all where the spins are disordered. In our test at 300 K, MnF₂, MnO and MnTe, and NiO and Fe₂O₃ with a U, came out at 0.7 to 1.4 times their measured conductivities, but Cr₂O₃ at 3.4 times.", "The strongest bonds set the cubic forces' share, which says little of a loosely held atom.", "The carriers' medians are weighted by the heat that each mode carries, and that of the free path needn't be the product of the other two. These medians follow whichever modes still carry the heat, so more scattering can raise them.", "Branches are counted from the lowest at each wavevector.", "The phonons' mesh has 135 wavevectors, and a listed mode's share of the heat is that of all its equivalent wavevectors together. The modes nearest Γ also stand for the longer waves that the mesh misses, so their shares, and those of the lowest frequencies, depend on the mesh.", "Tunnelling between branches is in the conductivity, and is left out of the shares of the heat and of the medians.", "The grains' walls are taken to scatter every phonon. The values by axis within one grain have the bulk crystal's tunnelling.", "An element's sites are numbered in the order in which the structure lists them.", "The heat capacity and the diffusivity too are the vibrations' alone.", "Wavevectors q are in the reciprocal axes of the conventional cell.", "The remaining notes are on the crystal's structure and ground state.", "In our tests on oxides, the gap in r²SCAN with a U missed measured ones by 0.5 eV on average, and was about as often too wide as too narrow.", "r²SCAN+U can choose the wrong magnetic order, or give one to a crystal that really has none."], "caution": "The crystal's structure or ground state is in some doubt; see the notes after the results.", "structure": {"cell": {"a": 12.094, "c": 9.091}, "sites": [["Sr", "18f", 0.0408, 0.472, 0.3052], ["In", "3a", 0, 0, 0], ["Cr", "3b", 0, 0, 0.5], ["B", "18f", 0.0563, 0.1894, 0.2378], ["O", "18f", 0.0092, 0.2639, 0.1877], ["O", "18f", 0.0286, 0.8737, 0.1463], ["O", "18f", 0.0454, 0.1576, 0.3855]], "relaxed_in": "r²SCAN+U (U = 1 eV on Cr)", "starting_structure": "a calculated one from the Materials Cloud three-dimensional crystals database, as copied in the data set Massive Atomic Diversity"}, "values": {"conductivity_W_per_m_K": 2.8, "conductivity_by_axis_W_per_m_K": {"a": 2.6, "b": 2.6, "c": 3.1}, "isotopically_pure_conductivity_W_per_m_K": 2.8, "conductivity_in_100_nm_grains_W_per_m_K": 2.1, "conductivity_by_axis_within_one_100_nm_grain_W_per_m_K": {"a": 2.0, "b": 2.0, "c": 2.3}, "frequency_below_which_heat_is_carried_in_100_nm_grains_cm-1": {"50%": 61, "90%": 158}, "percent_of_heat_by_the_lowest_three_branches_in_100_nm_grains": 78, "lattice_thermal_diffusivity_mm2_per_s": 1.2, "isochoric_heat_capacity_MJ_per_m3_K": 2.33, "heat_carriers": {"median_free_path_nm": 26, "median_speed_km_per_s": 3.2, "median_lifetime_ps": 7.3, "percent_of_heat_capacity_that_carries_half_the_heat": 0.55}, "frequency_below_which_heat_is_carried_cm-1": {"50%": 57, "90%": 137}, "percent_of_heat_by_frequency_cm-1": {"0 to 50": 37, "50 to 75": 42, "75 to 100": 6, "100 to 125": 3, "125 to 150": 4, "150 to 175": 2, "175 to 200": 1, "200 to 225": 1, "over 225": 5}, "percent_of_heat_by_branch": {"1": 29, "2": 30, "3": 25, "4": 1, "5": 1, "6": 0, "7 to 96": 15}, "modes_that_carry_the_most_heat": [{"branch": 3, "at": "q = (1/3, 0, 0)", "equivalent_wavevectors": 6, "frequency_cm-1": 59, "speed_km_per_s": 5.2, "lifetime_ps": 7.6, "percent_of_heat": 8.3}, {"branch": 3, "at": "q = (0, 0, 1/5)", "equivalent_wavevectors": 2, "frequency_cm-1": 50, "speed_km_per_s": 6.5, "lifetime_ps": 17, "percent_of_heat": 6.5}, {"branch": 2, "at": "q = (1/3, 0, 0)", "equivalent_wavevectors": 6, "frequency_cm-1": 38, "speed_km_per_s": 3.5, "lifetime_ps": 13, "percent_of_heat": 6.4}, {"branch": 1, "at": "q = (1/3, 0, 0)", "equivalent_wavevectors": 6, "frequency_cm-1": 31, "speed_km_per_s": 3.0, "lifetime_ps": 17, "percent_of_heat": 6.2}, {"branch": 2, "at": "q = (0, 1/3, 1/5)", "equivalent_wavevectors": 6, "frequency_cm-1": 44, "speed_km_per_s": 3.1, "lifetime_ps": 17, "percent_of_heat": 5.6}, {"branch": 1, "at": "q = (0, 1/3, 1/5)", "equivalent_wavevectors": 6, "frequency_cm-1": 42, "speed_km_per_s": 3.2, "lifetime_ps": 16, "percent_of_heat": 5.2}, {"branch": 2, "at": "q = (1/3, 0, 1/5)", "equivalent_wavevectors": 6, "frequency_cm-1": 44, "speed_km_per_s": 3.2, "lifetime_ps": 14, "percent_of_heat": 4.6}, {"branch": 3, "at": "q = (1/3, 0, 1/5)", "equivalent_wavevectors": 6, "frequency_cm-1": 75, "speed_km_per_s": 5.0, "lifetime_ps": 5.2, "percent_of_heat": 4.2}], "heat_capacity_weighted_anharmonic_linewidth_percent_of_frequency": 2.1, "cubic_forces_at_classical_thermal_displacements_percent_of_harmonic": 13, "four_phonon_percent_of_heat_carrying_phonons_scattering": 6, "tunnelling_percent_of_conductivity": 14}, "ground_state": {"method": "r²SCAN+U", "program": "dft", "energy_above_hull_meV_per_atom": 0, "magnetic_order": "ferromagnetic", "kind_of_order_is_decided_in_this_method": false}, "notes_on_the_results": {"notes": ["The conductivity would be 6% higher without four-phonon scattering, and unchanged in the relaxation-time approximation.", "Our own correction for the longest sound waves, which phono3py's mesh samples poorly, gives 19% of the conductivity.", "Tunnelling isn't calculated again for the mean values without four-phonon scattering, with one isotope of each element and in grains, but is held at 0.39 W/(m K).", "By the fitted force constants, the lowest optical mode at Γ is 101 cm⁻¹, moving the atoms mostly perpendicular to c, with 95% of its kinetic energy on Sr; and the lowest mode of the waves that double the cell, at q = (1/2, 0, 1/2), is 67 cm⁻¹, with 68% of its kinetic energy on Sr and 21% on O (11% on O3).", "A separate calculation of its harmonic spectrum, by frozen waves, found no imaginary mode at its own wavevectors.", "The remaining notes are on the crystal's structure and ground state.", "The magnetic order is undecided, since the lowest states are too close to rank with confidence. The spins lie 7.6 Å or more apart and hardly couple, so they would be paramagnetic at all but the lowest temperatures.", "The gap depends on the order: in r²SCAN+U and on the same k-points, another state, with opposed spins and no net moment, has a gap that is 0.09 eV wider."]}, "run_times": {"this_property": ["Drawing of randomly displaced supercells: 3 s on 4 vCPUs (AMD EPYC).", "r²SCAN+U single point, 52 runs (spin-polarised): from 15 s (96 atoms, 2 k-points) to 3.8 min (160 atoms, 2×2×2 k-mesh) on 16 vCPUs, summing to 35 min.", "PBEsol+U single point (32 atoms, 3×3×3 k-mesh, spin-polarised): 14 s on 4 vCPUs (AMD EPYC).", "PBEsol+U single point (32 atoms, 100 k-points, spin-polarised): 16 s on 16 vCPUs (AMD EPYC).", "PBEsol+U relaxation (32 atoms, 3×3×3 k-mesh, spin-polarised, 6 steps): 12 s on 16 vCPUs (AMD EPYC).", "PBEsol+U single point with band energies, 2 runs (32 atoms, 100 k-points, spin-polarised): 26 s (bands at 60 k-points) and 27 s (bands at 51 k-points) on 16 vCPUs (AMD EPYC).", "PBEsol+U DFPT permittivity and Born charges with their ground state (32 atoms, 3×3×3 k-mesh, 4×4×4 k-mesh for the field's response in a reduced basis, spin-polarised): 3.6 min on 16 vCPUs (AMD EPYC).", "phono3py and FourPhonon, phonon Boltzmann transport with three-phonon scattering and randomly sampled four-phonon processes, after a fit of force constants to given forces (32 atoms, 135 three-phonon q-points): 6.3 min on 16 vCPUs (AMD EPYC).", "Together these used 12 vCPU-hours."]}}